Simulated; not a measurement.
{"formula": "Ti2Ga2Al", "space_group": "P4/m", "property": "Bader charges", "method": {"name": "r²SCAN, with Bader's analysis of the density", "program": "our DFT code", "known_error": "In our tests on over 100 crystals, our DFT code's and VASP's mean charges of an element differed by 0.01 e in the median, and by about 0.3 e at most, in perchlorates, where our DFT code's match a calculation with all the electrons."}, "notes": ["Sites are numbered by element in the order of the structure's list, and are given only where an element's atoms differ by 0.05 e or more.", "A Bader charge is not an oxidation state: in a salt it's usually smaller, and in an alloy it also counts how the atoms share the space.", "Our own script averages the atoms' charges, and gives any maximum of the density on a bond between two like atoms of a non-metal or metalloid to those atoms.", "Electrons between the atoms, as in an electride, count as an atom's unless the density has a maximum there."], "structure": {"cell": {"a": 6.25, "c": 3.978}, "sites": [["Ti", "4j", 0.1963, 0.3773, 0], ["Ga", "4k", 0.1052, 0.6857, 0.5], ["Al", "1a", 0, 0, 0], ["Al", "1d", 0.5, 0.5, 0.5]], "relaxed_in": "r²SCAN", "starting_structure": "a calculated one from the Open Quantum Materials Database"}, "values": {"mean_charges_e": {"Ti": 0.96, "Ga": -1.04, "Al": 0.16}, "charges_of_unlike_sites_e": {"Al1": 0.24, "Al2": 0.07}, "mean_basin_volumes_Å3": {"Ti": 12.0, "Ga": 19.5, "Al": 14.7}}, "ground_state": {"method": "r²SCAN", "program": "our DFT code", "energy_above_hull_meV_per_atom": 8, "magnetic_order": "none"}, "run_times": {"this_property": ["Our DFT code, r²SCAN single point with Bader charges (10 atoms, 576 k-points): 37 s on 4 vCPUs (AMD EPYC)."]}}